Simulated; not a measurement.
{"property": "hyperfine couplings of a paramagnetic defect, as ESR and ENDOR would see them", "host": "diamond", "formula": "C", "defect": "Fe on a site of C", "symbol": "Fe_C", "charge": 1, "spin_S": "1/2", "method": "Every coupling is calculated by DFT, and not measured, in the plane-wave PAW program VASP 6.6.1 (a patched build), with the tensors as in Szász, Hornos, Marsman and Gali (Phys. Rev. B 88, 075202). Each is under its method's name: the screened hybrid HSE06; DD-PBE0, an unscreened hybrid with a share of 1/ε∞ = 0.173 of exact exchange (with ε∞ from r²SCAN in our DFT code); the meta-GGA r²SCAN; or the GGA PBEsol. With less exact exchange a trapped carrier tends to spread further. The cell has 216 sites, on r²SCAN's lattice from our DFT code, with the Γ point alone, a cutoff of 400 eV and the PAW files C and Fe_pv. The starting structure and the spin came from an earlier search over sites, shapes and spins, in r²SCAN and HSE06 in our DFT code. HSE06 relaxed it at that spin, aiming at forces under 0.05 eV/Å. Each method was then made self-consistent at that one structure and spin, from HSE06's orbitals. The contact term includes VASP's perturbative term for the core's polarisation at C and Fe, which VASP finds with a GGA's potential in every method. The calculation is scalar-relativistic, with no spin–orbit coupling, and so has no g shift and no orbital term. It has no vibrations either. Nuclear spins, moments and abundances are from EasySpin's table, after Stone (IAEA INDC(NDS)-0658 and 0650).", "lab_check": "For transition-metal guests' own nuclei, the method missed its check against 28 measured couplings: HSE06's median error in a coupling's size was 39%, with 8 within 30%. DD-PBE0's was 39%, r²SCAN's 51% and PBEsol's 48%. Even the 16 d³ and d⁵ ions of V to Fe, which have little orbital moment, were all too small in size in HSE06, by 30 to 57%. The 5 d⁷ and d⁸ ions of Co, Ni and Cu, whose orbital term is left out, were all too large, by 15 to 216%. For nuclei other than transition-metal guests' own, the method passed its check against 73 measured couplings of 45 centres: HSE06's median error in a coupling's size was 7%, with 65 within 30%. DD-PBE0's was 7%, r²SCAN's 10% and PBEsol's 19%. HSE06's median error in 16 measured quadrupole couplings' sizes was 8%, and 58 of 71 centres had the point group of their source's model. Signs weren't checked, and many of the measured values were read from abstracts or from others' tables. Another 8 measured centres have no finished calculation.", "known_error": "In tests in HSE06 on a few centres, the largest coupling of the atom with the most spin changed by up to 7% in a cell twice as large (5 centres, in SiC, AlN, Si₃N₄ and HfO₂), by up to 3% with a higher cutoff and finer grids (9 centres), and by under 1% when relaxed further (10). In the first two of those tests, weaker couplings changed by up to 11% and 6%. All of those were at the Γ point. For five more centres in smaller cells of InGaZnO₄, In₂O₃ and ZnO, three of them at a mean-value point, the higher cutoff and finer grids changed none by over 4%. In narrower gaps the spin reaches further, and the errors are larger: for Se⁺ in Si, in PBEsol, 512 sites on a mesh changed the nearest Si's coupling by about 20%, and a weaker one by over a factor of two. Each PAW file was tested on a few small radicals or free ions, against all-electron X2C in PySCF in the same functional, with the coupling's operator by our own code. Each isotope below has VASP's error in a for the worst test with s-like spin, and for the worst with pure p or d spin, whose a comes from polarisation alone, where there was such a test. Those errors are percentages of the all-electron HSE06 value, and a positive one lies on the side away from zero. With p or d spin, much of r²SCAN's and PBEsol's difference from HSE06 in a is this error in the core's treatment, so b and the atoms' spins compare the functionals more fairly. The field gradients weren't tested in that way. Quadrupole couplings of B, Zn, Ga, Ge and In may be somewhat off. Searching 47 defects again, with three times the random moves, found a state that was over 0.1 eV lower at 5 of their 154 stable charges (3%), all in oxides.", "definitions": "Couplings are for H = S·A·I, with the state's whole spin S, and include the sign of the isotope's magnetic moment. The isotropic part a is the contact term. The axial part b is half of the dipolar principal value of largest size, so an axial tensor has a + 2b along its axis and a − b across it. At g = 2, 28.0 MHz splits a line by 1 mT. Vzz is the electric field gradient's principal value of largest size, and η is |Vxx − Vyy|/|Vzz|. In the methods other than HSE06, b and Vzz are from the principal values whose axes lie nearest to HSE06's. An atom's spin is the net spin, in electrons, of all the space that is nearer to it than to any other atom, so a vacancy's is shared among its neighbours. The parts by angular momentum are those within its PAW sphere, which misses much of a diffuse orbital and can take in some of a neighbour's. Places are in Å from the defect's middle. They and the axes are in the Cartesian frame of the primitive cell below. A small v is a vacancy.", "notes": ["In PBEsol a level is partly filled, or a filled one lies above an empty one, so there the state isn't a gapped ground state at this spin.", "Spin lies in the d shell of Fe. Except in high-spin d⁵ and octahedral d³, the missing orbital term can change its couplings by up to a factor of three, or even their sign."], "structure_in_HSE06": {"in_words": "One Fe lies on a 4-fold site of C, with 4 C at 1.75 Å.", "atoms_as_element_x_y_z_spin": ["Fe 0.00 0.00 0.00 1.23", "C -1.01 -1.01 1.01 -0.06", "C -1.01 1.01 -1.02 -0.06", "C 1.01 1.01 1.01 -0.06", "C 1.01 -1.01 -1.02 -0.06"]}, "spin_on_all_atoms_by_element": {"HSE06": {"C": -0.23, "Fe": 1.23}, "DD-PBE0": {"C": -0.14, "Fe": 1.14}, "r²SCAN": {"C": -0.08, "Fe": 1.08}, "PBEsol": {"C": 0.28, "Fe": 0.72}}, "isotopes": {"⁵⁷Fe": {"I": "1/2", "γ/2π_MHz/T": 1.379, "natural_abundance_percent": 2.119, "tests_on_radicals": {"with pure d spin": {"all_electron_a_in_HSE06_MHz": -40.0, "VASP's_error_percent": {"HSE06": -3, "r²SCAN": 23, "PBEsol": 2}}}}, "¹³C": {"I": "1/2", "γ/2π_MHz/T": 10.708, "natural_abundance_percent": 1.07, "tests_on_radicals": {"with s-like spin": {"all_electron_a_in_HSE06_MHz": 288, "VASP's_error_percent": {"HSE06": 1, "r²SCAN": 9, "PBEsol": 5}}, "with pure p spin": {"all_electron_a_in_HSE06_MHz": 83.2, "VASP's_error_percent": {"HSE06": 5, "r²SCAN": 40, "PBEsol": 19}}, "VASP's_error_in_b_in_HSE06_percent": 3}}}, "about_the_shells": "No symmetry was imposed on the runs. The approximate point group has those of the crystal's operations that keep the nearby atoms within 0.07 Å (0.2 Å in a flexible network, if its bonds match), and the main spins and their couplings within 15%, in HSE06 or on a mesh if one was run. Spins and tensors are averaged over it, since the supercell and its k-point often have less symmetry than the defect. Where they split like nuclei by more than that, the group found is too low. A shell is the nuclei of one element that lie about as far from the defect's middle and whose principal values match within about 5% of the largest, by symmetry or by chance. Its values are their mean, and its place, neighbours and axis are those of one of them. Only the defect's own atoms, those with the most spin and the most strongly coupled are given, and none that lies nearly as close to the defect's image in the next cell. The values are for one frozen structure, whose spin can be gathered on fewer atoms than ESR finds. A real centre that hops or tunnels between like distortions shows their average, and one on another of the host's sites may differ.", "approximate_point_group": "D2d", "shells": [{"nucleus": "⁵⁷Fe", "count": 1, "role": "the defect's own and the one with the most spin in HSE06", "place_Å": "0.00 0.00 0.00", "neighbours": "4 C at 1.75 Å", "spin_on_each_atom": {"HSE06": 1.228, "DD-PBE0": 1.137, "r²SCAN": 1.076, "PBEsol": 0.716}, "spin_in_its_sphere_in_HSE06": {"s": 0.011, "p": -0.027, "d": 1.208}, "isotropic_a_MHz": {"HSE06": -0.1, "DD-PBE0": -1.86, "r²SCAN": 4.48, "PBEsol": -4.34}, "core's_part_of_a_in_HSE06_MHz": -39.5, "axial_b_MHz": {"HSE06": 21.3, "DD-PBE0": 21.1, "r²SCAN": 19.3}, "principal_values_in_HSE06_MHz": [42.4, -21.4, -21.4], "axis_of_b_in_HSE06": "0.00 0.00 1.00"}, {"nucleus": "¹³C", "count": 4, "place_Å": "-1.01 1.01 -1.02", "from_the_nearest_atom_with_the_most_spin_Å": 1.75, "neighbours": "3 C at 1.51 Å and 1 Fe at 1.75 Å", "spin_on_each_atom": {"HSE06": -0.056, "DD-PBE0": -0.04, "r²SCAN": -0.031, "PBEsol": -0.012}, "spin_in_its_sphere_in_HSE06": {"s": -0.005, "p": -0.046}, "isotropic_a_MHz": {"HSE06": -26.8, "DD-PBE0": -21.3, "r²SCAN": -20.2, "PBEsol": -10.0}, "core's_part_of_a_in_HSE06_MHz": 9.55, "axial_b_MHz": {"HSE06": -4.09, "DD-PBE0": -2.55, "r²SCAN": -1.79, "PBEsol": -0.49}, "principal_values_in_HSE06_MHz": [-35.0, -23.4, -22.1], "axis_of_b_in_HSE06": "0.54 -0.54 0.64"}, {"nucleus": "¹³C", "count": 4, "place_Å": "-1.80 1.80 0.00", "from_the_nearest_atom_with_the_most_spin_Å": 2.54, "neighbours": "4 C at 1.51 to 1.55 Å", "spin_on_each_atom": {"HSE06": 0.014, "DD-PBE0": 0.015, "r²SCAN": 0.018, "PBEsol": 0.009}, "spin_in_its_sphere_in_HSE06": {"s": 0.003, "p": 0.01}, "isotropic_a_MHz": {"HSE06": 19.4, "DD-PBE0": 19.2, "r²SCAN": 21.9, "PBEsol": 9.17}, "core's_part_of_a_in_HSE06_MHz": -1.58, "axial_b_MHz": {"HSE06": 2.65, "DD-PBE0": 2.74, "r²SCAN": 3.08, "PBEsol": 1.62}, "principal_values_in_HSE06_MHz": [24.7, 16.7, 16.7], "axis_of_b_in_HSE06": "0.68 -0.68 -0.27"}, {"nucleus": "¹³C", "count": 8, "place_Å": "-1.80 0.00 -1.82", "from_the_nearest_atom_with_the_most_spin_Å": 2.56, "neighbours": "4 C at 1.51 to 1.55 Å", "spin_on_each_atom": {"HSE06": 0.002, "DD-PBE0": 0.003, "r²SCAN": 0.003, "PBEsol": 0.006}, "spin_in_its_sphere_in_HSE06": {"s": 0.001, "p": 0.002}, "isotropic_a_MHz": {"HSE06": 5.02, "DD-PBE0": 4.59, "r²SCAN": 4.4, "PBEsol": 5.75}, "core's_part_of_a_in_HSE06_MHz": -0.25, "axial_b_MHz": {"HSE06": 1.37, "DD-PBE0": 1.37, "r²SCAN": 1.37, "PBEsol": 1.26}, "principal_values_in_HSE06_MHz": [7.77, 3.74, 3.57], "axis_of_b_in_HSE06": "0.75 0.11 0.66"}, {"nucleus": "¹³C", "count": 8, "place_Å": "-2.69 0.89 -2.70", "from_the_nearest_atom_with_the_most_spin_Å": 3.91, "neighbours": "4 C at 1.53 to 1.54 Å", "spin_on_each_atom": {"HSE06": -0.004, "DD-PBE0": -0.003, "r²SCAN": -0.003, "PBEsol": 0.0}, "spin_in_its_sphere_in_HSE06": {"p": -0.003}, "isotropic_a_MHz": {"HSE06": -2.38, "DD-PBE0": -1.67, "r²SCAN": -1.52, "PBEsol": -0.32}, "core's_part_of_a_in_HSE06_MHz": 0.63, "axial_b_MHz": {"HSE06": -0.34, "DD-PBE0": -0.23, "r²SCAN": -0.2, "PBEsol": -0.19}, "principal_values_in_HSE06_MHz": [-3.05, -2.08, -2.01], "axis_of_b_in_HSE06": "-0.48 0.74 -0.47"}, {"nucleus": "¹³C", "count": 12, "place_Å": "0.89 -0.89 2.68", "from_the_nearest_atom_with_the_most_spin_Å": 2.96, "neighbours": "4 C at 1.54 to 1.55 Å", "spin_on_each_atom": {"HSE06": -0.001, "DD-PBE0": -0.001, "r²SCAN": -0.001, "PBEsol": 0.001}, "spin_in_its_sphere_in_HSE06": {"p": -0.001}, "isotropic_a_MHz": {"HSE06": -1.29, "DD-PBE0": -1.15, "r²SCAN": -1.41, "PBEsol": -0.83}, "core's_part_of_a_in_HSE06_MHz": 0.22, "axial_b_MHz": {"HSE06": 0.94, "DD-PBE0": 0.89, "r²SCAN": 0.86, "PBEsol": 0.61}, "principal_values_in_HSE06_MHz": [-2.45, -2.0, 0.58], "axis_of_b_in_HSE06": "0.31 -0.31 0.90"}, {"nucleus": "¹³C", "count": 2, "place_Å": "0.00 0.00 3.56", "from_the_nearest_atom_with_the_most_spin_Å": 3.56, "neighbours": "4 C at 1.54 Å", "spin_on_each_atom": {"HSE06": 0.0, "DD-PBE0": 0.0, "r²SCAN": 0.0, "PBEsol": 0.002}, "isotropic_a_MHz": {"HSE06": 0.41, "DD-PBE0": 0.33, "r²SCAN": 0.33, "PBEsol": -0.01}, "core's_part_of_a_in_HSE06_MHz": -0.03, "axial_b_MHz": {"HSE06": 0.55, "DD-PBE0": 0.53, "r²SCAN": 0.52, "PBEsol": 0.52}, "principal_values_in_HSE06_MHz": [1.51, -0.18, -0.1], "axis_of_b_in_HSE06": "0.00 0.00 1.00"}, {"nucleus": "¹³C", "count": 4, "place_Å": "-3.56 0.00 0.00", "from_the_nearest_atom_with_the_most_spin_Å": 3.56, "neighbours": "4 C at 1.54 Å", "spin_on_each_atom": {"HSE06": 0.0, "DD-PBE0": 0.0, "r²SCAN": 0.0, "PBEsol": 0.001}, "isotropic_a_MHz": {"HSE06": 0.31, "DD-PBE0": 0.24, "r²SCAN": 0.31, "PBEsol": 0.01}, "core's_part_of_a_in_HSE06_MHz": -0.03, "axial_b_MHz": {"HSE06": 0.52, "DD-PBE0": 0.5, "r²SCAN": 0.49, "PBEsol": 0.3}, "principal_values_in_HSE06_MHz": [1.35, -0.25, -0.16], "axis_of_b_in_HSE06": "1.00 0.00 0.00"}], "agreement_between_methods": {"about": "Each is against HSE06. The overlap is 1 − Σ|s − s′|/Σ(|s| + |s′|) over all atoms, and is 1 where their spins are the same. The counts and the mean are over the shells above that have a principal value of 5 MHz or more in HSE06, and the mean is of the changes' sizes, in the principal value whose axis lies nearest to that of HSE06's largest.", "DD-PBE0": {"overlap_of_the_atoms'_spins": 0.94, "shells_with_the_same_sign_of_a": "4 of 4", "same_strongest_shell": true, "mean_change_in_the_largest_principal_value_percent": 9}, "r²SCAN": {"overlap_of_the_atoms'_spins": 0.9, "shells_with_the_same_sign_of_a": "3 of 4", "same_strongest_shell": true, "mean_change_in_the_largest_principal_value_percent": 14}, "PBEsol": {"overlap_of_the_atoms'_spins": 0.61, "shells_with_the_same_sign_of_a": "4 of 4", "same_strongest_shell": false, "mean_change_in_the_largest_principal_value_percent": 54}}, "host_crystal": {"space_group": "Fd-3m", "primitive_cell_Å": ["0.0000 1.7799 -1.7799", "-1.7799 -1.7799 0.0000", "0.0000 1.7799 1.7799"], "supercell_matrix": [[-3, 0, 3], [-3, 0, -3], [-3, -6, -3]], "nearest_image_Å": 10.7}, "run_times": ["a rough start in PBEsol or PBEsol+U, an HSE06 relaxation, and the couplings in HSE06 and then in the three other methods, in VASP (216 atoms): 5,501 s on 16 vCPUs (AMD EPYC)."]}